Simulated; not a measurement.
{"formula": "La6IrPd2", "space_group": "P2_1/c", "property": "electric field gradients and quadrupole couplings", "method": {"name": "r²SCAN", "program": "our DFT code", "known_error": "In our tests on 74 crystals, none a known magnet or with a U, 83 quadrupole couplings lay typically 10% from the measured ones, but small ones can be far off, and in four salts with nearly degenerate d orbitals Fe's Mössbauer splittings were mostly 1.6 to 3 times too large."}, "notes": ["The gradients are for atoms at rest. Vzz is the tensor's principal value of largest size. A coupling is the size of eQVzz/h, for the isotope's tabulated quadrupole moment Q (Stone, IAEA, INDC(NDS)-0833, 2021). A site's number counts its element's sites in the structure's order. The gradients are calculated with harder PAW data than usual, which can change the gradients at elements other than Ir by about a tenth.", "Spin–orbit coupling is left out, which can move the gradients at and beside Ir. In our tests it moved some heavy elements' by next to nothing, and Bi's in Bi₂Se₃ by over half.", "The gradient at Pd is what is left of large parts that cancel. In our repeats of gradients over 0.3 × 10²¹ V/m² that passed our other checks, our DFT code's and VASP's sizes differed by over a quarter at 3 of 36 sites of Pd and 12 of 55 of Pt.", "The gradient at Ir is less sure than the known error says. In our repeats of gradients over 0.3 × 10²¹ V/m² that passed our other checks, our DFT code's and VASP's sizes differed by over a quarter at 17 of 48 sites of Ni and 12 of 44 of Ir, against 4% of all others.", "At La1, La2, La3 and Pd, a coarser mesh of k-points may change the gradient by up to a quarter, or by 0.04 × 10²¹ V/m² where it is small.", "The gradients are those of the magnetic state, whose order, uneven filling of the orbitals or slight distortion can give a site a gradient or an asymmetry that the structure's symmetry forbids. Where it makes a site's atoms differ, the largest is given. An NQR line leaves out the hyperfine field of that order, which would split it."], "caution": "Some of these results are doubtful; see the notes after them.", "values": {"sites": {"La1": {"Vzz_1e21_V_per_m2": 5.5, "asymmetry": 0.59, "isotope": "139La", "quadrupole_coupling_size_MHz": 27.4, "highest_NQR_line_MHz": 5.66}, "La2": {"Vzz_1e21_V_per_m2": 4.39, "asymmetry": 0.95, "isotope": "139La", "quadrupole_coupling_size_MHz": 21.9, "highest_NQR_line_MHz": 4.23}, "La3": {"Vzz_1e21_V_per_m2": -2.89, "asymmetry": 0.75, "isotope": "139La", "quadrupole_coupling_size_MHz": 14.4, "highest_NQR_line_MHz": 2.89}, "Pd": {"Vzz_1e21_V_per_m2": -8.84, "asymmetry": 0.56, "isotope": "105Pd", "quadrupole_coupling_size_MHz": 141, "highest_NQR_line_MHz": 40.1}}}, "structure": {"cell": {"a": 6.979, "b": 7.596, "c": 12.451, "beta": 120.17}, "sites": [["La", "4e", 0.0915, 0.0507, 0.2504], ["La", "4e", 0.248, 0.6777, 0.0757], ["La", "4e", 0.3918, 0.1833, 0.0687], ["Ir", "2a", 0, 0, 0], ["Pd", "4e", 0.3294, 0.113, 0.7753]], "relaxed_in": "r²SCAN", "starting_structure": "a calculated one from the Alexandria database"}, "ground_state": {"method": "r²SCAN", "program": "our DFT code", "energy_above_hull_meV_per_atom": 30, "magnetic_order": "ferromagnetic", "kind_of_order_is_decided_in_this_method": false}, "notes_on_the_results": {"notes": ["By Löwdin's projections, Ir's d orbitals hold 8.05 electrons, and dxy + dx²−y² − (dxz + dyz)/2 − dz² is +0.01, with z along the axis of Vzz. These counts move charge from anions to cations, so they compare only between sites with like neighbours, and to about 0.03 electron. A positive imbalance makes Vzz more positive, but uneven p orbitals, which aren't counted, often outweigh it.", "Where the asymmetry is near 1, Vzz's sign and axis say little.", "The remaining notes are on the crystal's structure and ground state.", "The magnetic order is undecided, since a rougher run with opposed spins, which are slight within the atomic spheres, ended near or below parallel spins and wasn't followed up. DFT often gives a metal weak moments that the real one lacks, so this one's may not be real."]}, "run_times": {"this_property": ["Our DFT code, r²SCAN single point with electric field gradients, 2 runs (18 atoms, spin-polarised, 800 eV cutoff): 5.6 min (168 k-points) and 19 min (336 k-points) on 16 vCPUs (Intel Xeon).", "Our DFT code, r²SCAN single point (18 atoms, 168 k-points, spin-polarised): 3.1 min on 16 vCPUs (Intel Xeon).", "Together these used 7.4 vCPU-hours."]}}